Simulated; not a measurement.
{"formula": "Rh4IrPt5", "space_group": "P-1", "property": "orbital make-up of the electronic states", "method": {"name": "r²SCAN, with Löwdin's projections of the states", "program": "our DFT code", "known_error": "In our tests on 61 crystals, our DFT code and VASP agreed within 0.05 eV on a centre and 1 point on a share nine times in ten, but another choice of orbitals often changes a share by 10 to 60% of itself, and typically moves a centre by 0.1 eV, or by 0.3 for an early metal's d and 0.7 for a metal's p."}, "notes": ["Our DFT code projects the states on free atoms' orbitals, made orthogonal by Löwdin's method, and our own script averages over energy, so counts and shares are approximate.", "A shell's centre is the mean energy of the middle 80% of its filled states, over all its element's atoms, and its marks are the means around their 10% and 90% points. Its count includes its share of the bonds, so a formally empty shell has one too.", "Energies are from the Fermi level, and states are counted down to −12 eV. A shell may have gaps between its marks, so its centre is a mean and needn't be a level. Weight in a distant band can pull a mark far out, and the centre too.", "Densities of states are of both spins, and are converged to about 5%, except beside narrow peaks and in dips. Those at the Fermi level are averaged over about 0.1 eV, so beside a steep edge they take in its tail.", "The rest of the states lies in shells that aren't named, such as most elements' outer s, or in no orbital, as between the atoms. Most metals' empty p shells aren't projected on, so their neighbours' counts and shares take in part of that weight.", "These states are calculated without spin–orbit coupling, which would split Ir 5d and Pt 5d."], "values": {"filled_shells": {"Rh 4d": {"electrons_per_atom": 8.2, "centre_eV": -2.9, "lower_mark_eV": -5.9, "upper_mark_eV": -0.5}, "Ir 5d": {"electrons_per_atom": 7.8, "centre_eV": -3.6, "lower_mark_eV": -6.3, "upper_mark_eV": -0.8}, "Pt 5d": {"electrons_per_atom": 8.8, "centre_eV": -3.87, "lower_mark_eV": -6.3, "upper_mark_eV": -1.0}}, "states_at_the_fermi_level_per_eV_per_atom": 1.49, "mean_states_per_eV_per_atom_in_ranges_from_the_fermi_level": {"−1.5 to 0 eV": 1.2, "−0.3 to 0 eV": 1.32, "0 to 0.3 eV": 1.68, "0 to 1.5 eV": 0.83}, "shares_at_the_fermi_level_percent": {"Rh 4d": 47, "Pt 5d": 40, "Ir 5d": 10, "the rest": 4}, "states_at_the_fermi_level_per_eV_per_atom_of_its_element": {"Rh 4d": 1.75, "Ir 5d": 1.46, "Pt 5d": 1.18}}, "structure": {"cell": {"a": 4.745, "b": 5.482, "c": 6.124, "alpha": 77.06, "beta": 75.06, "gamma": 73.22}, "sites": [["Rh", "2i", 0.2018, 0.2965, 0.5999], ["Rh", "2i", 0.4027, 0.0965, 0.198], ["Ir", "1a", 0, 0, 0], ["Pt", "1c", 0, 0.5, 0], ["Pt", "2i", 0.2002, 0.8014, 0.6041], ["Pt", "2i", 0.3916, 0.6051, 0.2023]], "relaxed_in": "r²SCAN", "starting_structure": "a calculated one from the Alexandria database"}, "ground_state": {"method": "r²SCAN", "program": "our DFT code", "energy_above_hull_meV_per_atom": 26, "magnetic_order": "none"}, "notes_on_the_results": {"notes": ["Within 1.5 eV of the Fermi level the density of states, per eV and atom and averaged over about 0.1 eV, is highest (1.72) at +0.25 eV. Within 1.5 eV of the Fermi level it is lowest (0.24) at the upper end of that range."]}, "run_times": {"this_property": ["Our DFT code, r²SCAN single point with density of states (10 atoms, 336 k-points, 2,145-point k-mesh for the density of states): 89 s on 16 vCPUs (AMD EPYC)."]}}